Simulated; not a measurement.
{"material": "amorphous SiO₂/largely crystalline HfO₂ with an oxide layer of 75% W and 25% Rb", "family": "dipole layers between amorphous silica and largely crystalline hafnia", "design": {"dopant": "W", "codopant": "Rb", "share": 25}, "added_cations_1e14_per_cm2": {"Rb": 1.81, "W": 5.44}, "method": "Learned potentials made this structure. NEP89 quenched the two films, and PET-MAD relaxed them, and then, with every mass set to 25 u, melted the middle of the stack at 5000 K, held it at 3200 K for 4.5 ps, cooled it to 1400 K in 9 ps and then to 100 K, and relaxed it. r²SCAN at 500 eV (PAW, Γ point, dipole correction) then relaxed it for up to 12 steps, towards 0.12 eV/Å. Atoms tagged 0 stayed where the potentials put them, and those tagged 2 moved as one body. The undoped stacks' and crystalline oxides' values were calculated beforehand in the DFT code, with the same PAW files. A threshold shift is the vacuum step of a blank, which is the same stack with a layer of HfO₂, less this stack's.", "check_against_measurements": "This method missed its check: for six elements, differences between mean shifts were 0.32 V off, where 0.25 was allowed and predicting no change gives 0.44. That supports a large change's direction, and not its size. The other quantities are unchecked. No measured shift was compared for Rb. No measured shift was compared for W.", "limits": "There is no silicon channel, gate metal or fixed charge, and the layer was put at the interface by hand. The potentials have no explicit long-range electrostatics. PET-MAD's energies favour large dipoles more than r²SCAN's do, so it probably exaggerates differences between layers. The slab's free faces can set its gap. The melt's height is fixed by an assumed volume for each oxide, which the added thickness mostly repeats.", "note": "This is one small glass. Its step scatters from glass to glass by 0.6 to 1.2 V, depending on the layer, so only the mean of many is a prediction. A state's shares are as the DFT code divides it among the atoms, and another division would give other shares.", "zero_of_the_shifts": "The blank only adds HfO₂ to HfO₂, which should shift nothing, yet its vacuum step lies 0.26 ± 0.05 V from that of the stack with no layer, for an unknown cause. So the zero of these shifts is unsure by about that much, and those from the blank were mostly more negative than the measured ones.", "threshold_shift_of_all_cells_V": {"mean": -0.943, "standard_error": 0.091, "cells": 125, "mean_from_the_stack_with_no_layer": -0.665}, "r2SCAN": {"vacuum_step_hafnia_less_silica_eV": -1.149, "slab_gap_eV": 2.208, "highest_filled_state_shares": {"O": 0.94, "Si": 0.05, "Hf": 0.0, "Rb": 0.01, "W": 0.0}, "lowest_empty_state_shares": {"O": 0.38, "Si": 0.04, "Hf": 0.0, "Rb": 0.0, "W": 0.57}, "threshold_shift_V": -0.476, "largest_force_left_eV_per_angstrom": 0.102, "dopants": {"Rb": {"effective_coordination_number": 5.41, "oxygen_bond_angstrom": 2.959, "share_of_its_oxygens_on_Si": 0.11, "share_of_its_oxygens_on_Hf": 0.44}, "W": {"effective_coordination_number": 4.61, "oxygen_bond_angstrom": 1.836, "share_of_its_oxygens_on_Si": 0.19, "share_of_its_oxygens_on_Hf": 0.58}}, "Si_O_Si_bridges": 45, "oxygens_on_one_Si": 6, "O_O_bonds": 0}, "structure_from_the_learned_potentials": {"cell_angstrom": [10.5, 10.5, 31.0], "elements": "O Si O O O O O O O O O O O Si Si Si O O Si Si O O O O Si Si O Si Si O Si O Si O O O O Si O Si Si O O O Si O O O O O Si O O O O O O O Si O Si O Si O O Si Si Si Si O O O O Hf O O O Hf O O O Hf O O Hf O O Hf Hf O O Hf O O O O Hf O O O O Hf Hf O Hf O Hf Hf O Hf O O O Hf O O Hf O O Hf O O O Hf Hf O Hf O O O O Hf Hf O O Hf O O O O O Hf O O Rb O W W O W O O W O O O Rb W O O W O O O O O O O O O O", "tags": "100110001110111100110010000011100110110001111101011010011110000111001100121121222111221122211111122121222221211212221121221121112212211221112221111111111111111111111111111", "positions_angstrom": [[3.637, 7.714, 17.913], [8.002, 7.991, 6.355], [7.133, 3.147, 7.726], [8.076, 6.41, 9.678], [3.279, 7.904, 10.233], [8.863, 3.274, 5.818], [6.727, 7.056, 5.969], [1.797, 2.548, 8.805], [7.609, 7.974, 12.72], [2.605, 8.986, 13.605], [10.14, 7.496, 12.577], [3.029, 1.208, 6.891], [9.421, 10.073, 12.455], [5.227, 0.026, 12.451], [9.708, 3.501, 12.003], [2.655, 7.589, 14.334], [7.755, 9.486, 5.694], [6.931, 1.698, 5.47], [5.153, 4.962, 11.741], [2.487, 0.134, 13.629], [6.109, 5.636, 8.102], [7.339, 0.576, 7.83], [10.368, 3.522, 10.507], [2.779, 5.827, 8.707], [5.842, 5.8, 6.514], [6.678, 1.872, 8.597], [9.803, 2.257, 8.274], [6.895, 0.259, 6.271], [4.529, 8.854, 9.783], [1.825, 6.405, 13.557], [0.642, 6.242, 12.431], [10.271, 7.116, 8.486], [10.006, 3.238, 6.956], [3.915, 0.711, 13.033], [5.415, 3.4, 12.057], [5.298, 10.439, 6.273], [6.111, 5.22, 10.514], [6.752, 2.511, 11.696], [10.113, 4.796, 7.402], [2.876, 5.554, 7.107], [8.895, 7.682, 9.145], [6.985, 2.115, 10.138], [8.075, 3.389, 12.087], [4.981, 9.855, 10.981], [9.02, 8.544, 12.06], [10.207, 2.131, 12.717], [8.03, 8.326, 7.94], [1.305, 6.272, 10.946], [1.516, 6.285, 6.522], [5.596, 9.318, 13.517], [0.02, 0.698, 11.992], [4.183, 9.732, 8.439], [6.468, 1.079, 12.417], [0.881, 2.665, 6.306], [4.234, 6.1, 6.384], [9.053, 8.632, 10.428], [2.04, 0.798, 14.956], [1.505, 0.287, 12.338], [2.766, 6.352, 10.249], [3.01, 3.944, 6.914], [10.464, 6.344, 7.063], [6.355, 4.455, 5.699], [4.367, 0.51, 7.477], [10.323, 4.846, 12.702], [0.062, 0.943, 10.368], [6.488, 6.341, 9.465], [2.219, 2.569, 7.225], [7.271, 3.165, 6.114], [0.319, 2.302, 9.523], [5.754, 7.784, 9.593], [9.401, 7.14, 6.056], [5.075, 1.674, 8.379], [7.601, 9.925, 21.597], [9.181, 10.098, 25.103], [3.93, 9.924, 21.591], [9.6, 9.652, 19.861], [5.681, 8.635, 23.709], [9.017, 5.702, 21.391], [2.181, 0.858, 23.523], [2.182, 3.383, 23.711], [7.432, 0.892, 25.478], [7.804, 8.55, 19.955], [4.974, 3.286, 15.371], [9.24, 2.474, 15.909], [7.43, 7.516, 23.999], [3.93, 6.142, 25.47], [3.874, 7.238, 21.802], [3.813, 3.171, 20.151], [2.182, 10.1, 25.104], [3.932, 8.95, 25.53], [9.179, 0.852, 23.52], [5.771, 0.389, 21.454], [7.41, 1.935, 21.874], [5.838, 1.4, 17.007], [5.119, 6.767, 19.608], [7.359, 7.161, 21.626], [7.392, 3.12, 20.177], [3.932, 0.892, 25.474], [2.182, 8.633, 23.712], [5.746, 5.922, 12.928], [5.682, 6.109, 23.517], [2.199, 5.769, 21.415], [3.931, 2.267, 24.003], [9.181, 3.378, 23.714], [5.681, 4.852, 25.099], [7.428, 3.702, 25.529], [3.93, 7.518, 24.001], [0.411, 3.238, 20.138], [7.43, 8.95, 25.526], [3.883, 8.476, 20.076], [0.431, 1.986, 21.871], [0.433, 3.699, 25.529], [0.358, 4.791, 21.599], [5.682, 10.101, 25.103], [9.183, 8.629, 23.711], [0.429, 6.14, 25.479], [9.235, 0.62, 21.43], [0.469, 9.884, 21.767], [9.185, 6.102, 23.518], [2.229, 0.586, 21.428], [2.176, 6.106, 23.52], [3.932, 3.702, 25.529], [1.996, 7.092, 19.807], [5.756, 7.081, 17.641], [0.431, 7.513, 24.004], [3.904, 4.657, 21.68], [5.607, 5.761, 21.321], [5.648, 5.196, 17.058], [0.432, 8.949, 25.53], [7.431, 6.143, 25.47], [5.82, 1.552, 19.797], [2.181, 4.85, 25.102], [7.43, 2.265, 24.004], [0.716, 7.403, 21.893], [5.624, 4.158, 19.921], [0.432, 2.264, 24.003], [5.681, 3.384, 23.708], [7.453, 7.344, 18.426], [5.797, 9.203, 20.05], [9.516, 7.233, 20.138], [5.684, 0.858, 23.522], [9.181, 4.85, 25.103], [0.429, 0.89, 25.474], [2.015, 9.531, 19.957], [1.868, 3.496, 15.185], [4.24, 7.235, 14.486], [1.902, 7.227, 17.601], [9.135, 3.57, 17.234], [7.342, 4.603, 21.657], [6.042, 7.543, 13.799], [3.972, 3.135, 17.986], [0.219, 3.175, 18.078], [0.496, 8.481, 20.376], [1.938, 7.716, 15.81], [5.695, 9.076, 17.029], [4.066, 10.308, 18.743], [0.835, 0.476, 17.289], [5.445, 3.364, 17.012], [2.177, 4.352, 19.927], [9.049, 4.394, 19.792], [5.773, 10.499, 18.134], [7.503, 10.221, 18.642], [0.521, 8.226, 18.248], [2.089, 1.856, 19.903], [6.73, 7.268, 15.345], [3.674, 5.422, 11.27], [9.267, 5.127, 16.529], [3.937, 1.947, 21.814], [9.169, 1.91, 19.933], [1.661, 5.546, 17.469], [7.334, 3.295, 17.894]]}, "structure_after_r2SCAN": {"cell_angstrom": [10.5, 10.5, 31.0], "elements": "O Si O O O O O O O O O O O Si Si Si O O Si Si O O O O Si Si O Si Si O Si O Si O O O O Si O Si Si O O O Si O O O O O Si O O O O O O O Si O Si O Si O O Si Si Si Si O O O O Hf O O O Hf O O O Hf O O Hf O O Hf Hf O O Hf O O O O Hf O O O O Hf Hf O Hf O Hf Hf O Hf O O O Hf O O Hf O O Hf O O O Hf Hf O Hf O O O O Hf Hf O O Hf O O O O O Hf O O Rb O W W O W O O W O O O Rb W O O W O O O O O O O O O O", "tags": "100110001110111100110010000011100110110001111101011010011110000111001100121121222111221122211111122121222221211212221121221121112212211221112221111111111111111111111111111", "positions_angstrom": [[4.358, 7.744, 17.708], [8.002, 7.991, 6.355], [7.133, 3.147, 7.726], [8.068, 6.437, 9.716], [3.25, 7.918, 10.214], [8.863, 3.274, 5.818], [6.727, 7.056, 5.969], [1.797, 2.548, 8.805], [7.732, 7.97, 12.624], [2.717, 8.868, 13.358], [10.256, 7.493, 12.547], [3.029, 1.208, 6.891], [9.549, 10.051, 12.464], [5.282, -0.009, 12.455], [9.732, 3.483, 12.02], [2.82, 7.523, 14.187], [7.755, 9.486, 5.694], [6.931, 1.698, 5.47], [5.233, 4.919, 11.683], [2.553, -0.001, 13.579], [6.109, 5.636, 8.102], [7.339, 0.576, 7.83], [10.364, 3.508, 10.51], [2.779, 5.827, 8.707], [5.842, 5.8, 6.514], [6.678, 1.872, 8.597], [9.803, 2.257, 8.274], [6.895, 0.259, 6.271], [4.518, 8.851, 9.789], [1.894, 6.34, 13.548], [0.7, 6.191, 12.437], [10.271, 7.116, 8.486], [10.006, 3.238, 6.956], [3.998, 0.666, 13.119], [5.43, 3.358, 12.041], [5.298, 10.439, 6.273], [6.149, 5.085, 10.412], [6.782, 2.482, 11.696], [10.113, 4.796, 7.402], [2.876, 5.554, 7.107], [8.895, 7.682, 9.145], [7.007, 2.09, 10.135], [8.1, 3.35, 12.102], [4.972, 9.861, 10.978], [9.151, 8.541, 12.019], [10.253, 2.109, 12.703], [8.03, 8.326, 7.94], [1.353, 6.192, 10.948], [1.516, 6.285, 6.522], [5.71, 9.26, 13.462], [0.112, 0.699, 11.977], [4.183, 9.732, 8.439], [6.519, 1.044, 12.41], [0.881, 2.665, 6.306], [4.234, 6.1, 6.384], [9.138, 8.653, 10.396], [2.039, 0.484, 14.961], [1.616, 0.321, 12.287], [2.798, 6.348, 10.248], [3.01, 3.944, 6.914], [10.464, 6.344, 7.063], [6.355, 4.455, 5.699], [4.367, 0.51, 7.477], [10.318, 4.844, 12.697], [0.11, 0.934, 10.355], [6.49, 6.315, 9.472], [2.219, 2.569, 7.225], [7.271, 3.165, 6.114], [0.323, 2.303, 9.52], [5.728, 7.743, 9.651], [9.401, 7.14, 6.056], [5.075, 1.674, 8.379], [8.379, 9.912, 21.459], [9.972, 10.066, 24.96], [4.719, 9.904, 21.474], [10.367, 9.659, 19.745], [6.471, 8.603, 23.567], [9.811, 5.685, 21.244], [2.972, 0.826, 23.38], [2.972, 3.351, 23.568], [8.222, 0.86, 25.336], [8.578, 8.535, 19.812], [5.806, 3.273, 15.261], [9.894, 2.926, 15.769], [8.221, 7.484, 23.857], [4.72, 6.111, 25.328], [4.661, 7.218, 21.669], [4.603, 3.17, 20.019], [2.972, 10.068, 24.962], [4.723, 8.919, 25.388], [9.97, 0.82, 23.377], [6.552, 0.38, 21.325], [8.196, 1.918, 21.738], [6.67, 1.416, 16.919], [5.865, 6.789, 19.468], [8.119, 7.139, 21.48], [8.172, 3.119, 20.042], [4.722, 0.86, 25.332], [2.972, 8.601, 23.569], [5.974, 5.87, 12.794], [6.472, 6.077, 23.375], [2.988, 5.754, 21.266], [4.721, 2.236, 23.861], [9.971, 3.346, 23.572], [6.472, 4.82, 24.957], [8.218, 3.67, 25.387], [4.72, 7.487, 23.858], [1.228, 3.208, 19.976], [8.22, 8.918, 25.383], [4.655, 8.49, 19.949], [1.22, 1.949, 21.722], [1.223, 3.667, 25.387], [1.137, 4.751, 21.425], [6.472, 10.069, 24.96], [9.973, 8.598, 23.569], [1.219, 6.108, 25.337], [10.007, 0.614, 21.291], [1.242, 9.85, 21.655], [9.975, 6.07, 23.376], [3.018, 0.573, 21.289], [2.966, 6.075, 23.378], [4.722, 3.67, 25.386], [2.792, 7.1, 19.669], [6.475, 7.094, 17.494], [1.221, 7.481, 23.862], [4.687, 4.639, 21.548], [6.386, 5.761, 21.178], [6.408, 5.183, 16.993], [1.222, 8.917, 25.388], [8.221, 6.111, 25.328], [6.639, 1.542, 19.662], [2.971, 4.819, 24.96], [8.22, 2.233, 23.862], [1.489, 7.356, 21.748], [6.407, 4.166, 19.794], [1.222, 2.232, 23.861], [6.471, 3.353, 23.566], [8.181, 7.37, 18.26], [6.578, 9.24, 19.901], [10.27, 7.236, 20.028], [6.474, 0.827, 23.38], [9.972, 4.818, 24.96], [1.219, 0.858, 25.332], [2.798, 9.527, 19.853], [2.737, 3.045, 15.606], [4.402, 7.137, 14.25], [2.616, 7.25, 17.495], [9.909, 3.849, 17.232], [8.145, 4.588, 21.515], [6.199, 7.486, 13.677], [4.765, 3.107, 17.853], [0.998, 3.214, 17.93], [1.272, 8.488, 20.259], [2.352, 7.76, 15.731], [6.462, 9.105, 16.912], [4.848, 10.322, 18.647], [0.068, 0.118, 16.764], [6.258, 3.359, 16.907], [2.977, 4.358, 19.771], [9.818, 4.412, 19.586], [6.548, 10.502, 18.039], [8.305, 10.183, 18.48], [1.238, 8.235, 18.199], [2.89, 1.867, 19.786], [6.938, 7.185, 15.203], [3.771, 5.473, 11.262], [10.062, 5.476, 16.713], [4.746, 1.919, 21.669], [9.948, 1.916, 19.794], [2.484, 5.557, 17.343], [8.111, 3.356, 17.812]]}, "run_times": ["melt and quench of 2 cells with the learned potential PET-MAD, 64 runs (171 atoms): 2,789 to 5,677 s each on 4 vCPUs (AMD EPYC, Intel Xeon).", "r²SCAN relaxation, 128 runs (171 atoms): 146 to 1,477 s each on 16 vCPUs (AMD EPYC, Intel Xeon).", "HSE06 single point, 4 runs (171 atoms): 483 to 1,180 s each on 16 vCPUs (AMD EPYC, Intel Xeon)."]}